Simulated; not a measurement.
{"formula": "Ba6Au2AsI3", "space_group": "C2/m", "property": "relaxed structure and formation energy", "method": {"name": "r²SCAN+rVV10", "program": "dft", "known_error": "On compounds with a large volume per atom in our tests, it missed measured formation enthalpies by 0.06 eV per atom and volumes by 1.7% on average. Its competing phases and elements may have used any of our builds. Put on one zero, their energies agreed within 0.13 meV per atom in nine of ten, but about one magnetic run in fifty ended in another state."}, "notes": ["A learned potential took the relaxation's first steps, and DFT finished it. No distortion of lower symmetry was looked for, except any that an order of spins or orbitals brings, so the crystal may be unstable against one.", "The values with spin–orbit coupling rest on a further run, with no atom moved and the spins started along c. All the others leave it out.", "The hull is built from a list of measured and predicted phases of these elements, in the same method. Most of those were relaxed by a learned potential and then loosely by DFT, which in a few left the potential's cell as it was.", "In our tests the cohesive energies of 22 transition metals missed by 0.4 eV per atom on average, and a compound carries its elements' errors in proportion.", "A label such as Ba1 counts that element's sites, in the structure's order.", "The formation energy is relative to bcc Ba, fcc Au, grey As and solid I₂.", "Our list of phases has no other structure of this formula, so none was compared.", "Its gap is called direct or indirect in the zone of the magnetic cell, which is twice as large as the crystal's primitive cell and folds its bands.", "With spin–orbit coupling a gap in r²SCAN+rVV10 is usually too narrow, so it needn't be nearer the real one than the gap without.", "r²SCAN+rVV10 can choose the wrong magnetic order, or give one to a crystal that really has none."], "caution": "Some of these results are doubtful; see the notes after them.", "values": {"formation_energy_eV_per_atom": -1.348, "energy_above_hull_meV_per_atom": 43, "cohesive_energy_eV_per_atom": 3.71, "band_gap_eV": 0.1, "gap_is_direct": true, "least_direct_gap_eV": 0.1, "density_g_per_cm3": 5.63, "volume_Å3_per_atom": 41.15, "magnetic_order": "antiferromagnetic", "kind_of_order_is_decided_in_this_method": true, "net_moment_μB_per_formula_unit": 0.0, "formation_energy_with_spin_orbit_eV_per_atom": -1.343, "band_gap_with_spin_orbit_eV": 0.0, "dimensions_of_bonding": 3, "is_polar": false, "nearest_neighbours_Å": {"Ba–Au": 3.18, "Ba–As": 3.2, "Ba–I": 3.64}, "neighbours": {"Ba1": "1 As at 3.20 Å, 2 Au at 3.33 Å and 3 I (2 at 3.64 and 1 at 3.65 Å) [BaAsI₃, all to one side, with angles of 81, 83, 94 and 174°]", "Ba2": "2 Au at 3.18 and 3.34 Å, 1 As at 3.25 Å and 3 I (1 at 3.66, 1 at 3.68 and 1 at 3.72 Å)", "Au": "6 Ba (2 at 3.18, 2 at 3.33 and 2 at 3.34 Å) [octahedron, angles 85 to 94°]", "As": "6 Ba (2 at 3.20 and 4 at 3.25 Å) [AsBa₆ octahedron, angles 87 to 93°]", "I1": "6 Ba (2 at 3.65 and 4 at 3.66 Å) [IBa₆ octahedron, angles 79 to 101°]", "I2": "6 Ba (2 at 3.64, 2 at 3.68 and 2 at 3.72 Å) [IBa₆ octahedron, angles 79 to 101°]"}, "lowest_mixture_of_other_formulas": [{"formula": "Ba2AuI", "space_group": "R-3m", "share_of_atoms": 0.667, "formation_energy_eV_per_atom": -1.208, "structure_is_from": "OQMD"}, {"formula": "Ba2AsI", "space_group": "R-3m", "share_of_atoms": 0.333, "formation_energy_eV_per_atom": -1.756, "structure_is_by_analogy": true}], "energy_above_that_mixture_meV_per_atom": 43}, "structure": {"cell": {"a": 8.156, "b": 14.363, "c": 8.824, "beta": 107.19}, "sites": [["Ba", "4i", 0.2528, 0, 0.7837], ["Ba", "8j", 0.2401, 0.163, 0.2069], ["Au", "4g", 0, 0.3345, 0], ["As", "2a", 0, 0, 0], ["I", "2d", 0, 0.5, 0.5], ["I", "4h", 0, 0.1678, 0.5]], "relaxed_in": "r²SCAN+rVV10", "before_relaxation": {"source": "a calculated one from the Alexandria database", "space_group": "C2/m", "cell": {"a": 8.34, "b": 14.451, "c": 9.071, "beta": 107.92}, "sites": [["Ba", "4i", 0.2568, 0, 0.791], ["Ba", "8j", 0.2323, 0.1632, 0.208], ["Au", "4g", 0, 0.3334, 0], ["As", "2a", 0, 0, 0], ["I", "2d", 0, 0.5, 0.5], ["I", "4h", 0, 0.1657, 0.5]]}}, "notes_on_the_results": {"notes": ["Through its 1 As and 3 I, each Ba shares edges with 5 Ba, and corners with 10 Ba (Ba–As/I–Ba 81 to 180°). That count leaves out Au.", "With spin–orbit coupling any gap is at most 0.05 eV.", "In r²SCAN+rVV10, a gap as narrow as this crystal's is often half the real one, or less."]}, "run_times": {"relaxation_and_ground_state": ["The learned potential PET-MAD, first guess at the structure, which DFT may not use (12 atoms): 12 s on 4 vCPUs (AMD EPYC).", "r²SCAN+rVV10 single point (12 atoms, 3×3×3 k-mesh, spin-polarised): 80 s on 4 vCPUs (Intel Xeon).", "r²SCAN+rVV10 single point, 10 runs (light settings): from 9 s (12 atoms, 84 k-points) to 84 s (12 atoms, 84 k-points, spin-polarised) on 16 vCPUs, summing to 5.8 min.", "r²SCAN+rVV10 relaxation, 8 runs: from 11 s (12 atoms, 192 k-points, 2 steps) to 2.0 min (24 atoms, 48 k-points, spin-polarised, 8 steps) on 16 vCPUs, summing to 9.1 min.", "r²SCAN+rVV10 single point with band energies, 4 runs (24 atoms, spin-polarised): from 40 s (12 k-points, bands at 14 k-points) to 3.4 min (96 k-points, bands at 82 k-points) on 16 vCPUs (Intel Xeon), summing to 7.7 min.", "r²SCAN+rVV10+SOC single point with band energies (24 atoms, 12 k-points, bands at 14 k-points): 2.1 min on 16 vCPUs (Intel Xeon).", "Together these used 6.7 vCPU-hours."]}}